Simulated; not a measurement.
{"formula": "Rb2BaSnSe4", "space_group": "I-42m", "property": "spin–orbit splittings at the band edges", "method": {"name": "r²SCAN with spin–orbit coupling", "program": "dft", "known_error": "In our tests on 11 semiconductors with no atom heavier than tellurium, r²SCAN's split-off energies were typically 5% under the measured ones (in Carrier and Wei, arXiv:cond-mat/0403409), while its gaps are usually too narrow, and its spin splittings have had only one test against measurement (Sakano et al., arXiv:1205.3005)."}, "notes": ["The bands, and so the gap, were made self-consistent with spin–orbit coupling, with no atom moved.", "Coordinates of k are in the reciprocal axes of the conventional cell.", "The remaining notes are on the crystal's structure and ground state.", "The gap in r²SCAN+rVV10 is typically 20 to 30% too narrow, by our tests."], "values": {"r²SCAN_gap_without_the_coupling_eV": 2.3, "r²SCAN_gap_with_the_coupling_eV": 2.22, "valence_top_at": "Γ", "conduction_bottom_at": "Γ", "valence_split_off_energy_eV": 0.17, "valence_spin_splitting_meV": 9, "valence_spin_splitting_coefficient_α_eV_Å": 0.13, "conduction_spin_splitting_meV": 0, "conduction_spin_splitting_coefficient_α_eV_Å": "under 0.05"}, "structure": {"cell": {"a": 8.153, "c": 7.858}, "sites": [["Rb", "4c", 0, 0.5, 0], ["Ba", "2a", 0, 0, 0], ["Sn", "2b", 0, 0, 0.5], ["Se", "8i", 0.1805, 0.1805, 0.3091]], "relaxed_in": "r²SCAN+rVV10", "starting_structure": "a calculated one, made by putting other elements into a structure from the Materials Project or the Crystallography Open Database and relaxing it with the learned potential PET-OMat"}, "ground_state": {"method": "r²SCAN+rVV10", "program": "dft", "energy_above_hull_meV_per_atom": 10, "magnetic_order": "none"}, "notes_on_the_results": {"notes": ["Without the coupling, the valence edge at the zone-boundary point k = (1, 0, 0) has three levels within 151 meV. With it, the second pair of levels there lies 124 meV lower than the first, and the third 267 meV lower. That fits one threefold level which the crystal field has split, with a split-off energy of 174 meV, though the levels' orbitals weren't examined.", "Without the coupling, the conduction edge isn't a threefold level that lies clear of the other bands, so it gets no split-off energy.", "Spins at the valence edge: the band's two branches lie 9.5 meV apart. The edge lies 0.032 Å⁻¹ from Γ, where time reversal makes them meet, and under 1 meV higher than the band there. Near Γ they part by 2αk, with a linear coefficient α of 0.13 eV Å across [0 0 1] and next to nothing along it. The spins turn the opposite way to k as k goes round the point, in Dresselhaus's pattern. Their component along any one axis makes up at most 50% of their squared length, with each direction of k weighted by its splitting squared. Rashba's pattern makes up 0% of the spins' squared length, with the same weights.", "Spins at the conduction edge: the band's two branches lie within 1 meV of each other. Near Γ they have no splitting that is linear in k, or one with a coefficient under 0.05 eV Å. The fit gives about 0.014, which is too small to be resolved here."]}, "run_times": {"this_property": ["r²SCAN single point, 2 runs (8 atoms): 12 s (32 k-points) and 13 s (192 k-points) on 4 vCPUs.", "r²SCAN single point with band energies, 2 runs (8 atoms, 32 k-points): 9 s (bands at 11 k-points) and 12 s (bands at 37 k-points) on 4 vCPUs.", "r²SCAN+SOC single point with band energies (8 atoms, 32 k-points, with a search for the band edges over many further k-points): 31 s on 16 vCPUs (Intel Xeon).", "Together these used 11 vCPU-minutes."]}}